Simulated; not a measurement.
{"formula": "Ho2In", "space_group": "P6_3/mmc", "property": "surface energy and work function", "of": {"face": "(1 0 -1 0)", "termination": "HoIn, with 2 Ho at 1.54 Å beneath it as cut"}, "method": {"name": "r²SCAN on a slab", "program": "our DFT code", "known_error": "In our r²SCAN tests on four faces of Fe and Ni, work functions were 0.25 to 1.0 eV too low, and Fe's mean surface energy matched measurement; other magnets' are untested."}, "notes": ["The slab was started in the crystal's magnetic order, and no other was tried at the face.", "The surface stress is rough: in our test on one face of a metal, it went from 0.8 to 1.9 N/m with the mesh and the thickness.", "The cut breaks 22.5 Ho–In (3.08 to 3.50 Å) and 11.2 Ho–Ho (3.50 Å) bonds per nm², for the two new faces together.", "The slab is bare and stoichiometric. A learned potential (PET-OMat) chose its cut and starting positions, from which r²SCAN relaxed it. A reconstruction may have been missed, and no other thickness was tried.", "The remaining notes are on the crystal's structure and ground state.", "Ho is calculated as trivalent, with its 4f electrons held in the core, so their moment and levels are left out. Its PAW file is pslibrary's, regenerated with an added f projector that was set by agreement with VASP."], "caution": "The crystal's structure or ground state is in some doubt; see the notes after the results.", "values": {"surface_energy_J_per_m2": 1.17, "work_function_eV": 3.57, "tensile_surface_stress_averaged_over_directions_N_per_m": 1.3, "outer_atoms_move_out_from_slab_middle_A": {"Ho": -0.04, "In": -0.12}}, "structure": {"cell": {"a": 5.334, "c": 6.675}, "sites": [["Ho", "2a", 0, 0, 0], ["Ho", "2c", "1/3", "2/3", 0.25], ["In", "2d", "1/3", "2/3", 0.75]], "relaxed_in": "r²SCAN", "starting_structure": "a measured one from the Crystallography Open Database", "slab": {"atoms": 18, "thickness_A": 13.9, "surface_cell": {"a": 5.33, "b": 6.67, "gamma": 90.0}}}, "ground_state": {"method": "r²SCAN", "program": "our DFT code", "energy_above_hull_meV_per_atom": 0, "magnetic_order_without_4f_moments": "ferromagnetic", "kind_of_order_is_decided_in_this_method": false}, "notes_on_the_results": {"notes": ["Another cut of this face gives 1.12 J/m².", "The remaining notes are on the crystal's structure and ground state.", "The magnetic order is undecided, since the lowest states are too close to rank with confidence. DFT often gives a metal weak moments, outside its 4f shells, that the real one lacks, so this one's may not be real. In the real crystal, ordered 4f spins can induce such weak moments, and set their order."]}, "run_times": {"this_property": ["The learned potential PET-OMat, first guess at the structure, which DFT may not use (6 atoms): 7 s on 4 vCPUs (AMD EPYC).", "The learned potential PET-OMat, screening and relaxations of candidate slabs, 3 runs (at most 96 atoms): from 28 s (1 face) to 3.0 min (13 faces) on 16 vCPUs (AMD EPYC), summing to 4.0 min.", "Our DFT code, r²SCAN relaxation in a fixed cell, 6 runs (spin-polarised, cell with vacuum): from 24 s (12 atoms, 49 k-points, 4 steps) to 5.4 min (36 atoms, 24 k-points, 6 steps) on 16 vCPUs (AMD EPYC), summing to 12 min.", "Our DFT code, r²SCAN single point, 9 runs (spin-polarised): from 30 s (6 atoms, 1,350 k-points) to 5.1 min (36 atoms, 54 k-points, cell with vacuum) on 16 vCPUs (AMD EPYC), summing to 16 min.", "Our DFT code, r²SCAN single point (6 atoms, 1,210 k-points, spin-polarised): 48 s on 4 vCPUs (AMD EPYC).", "Together these used 8.6 vCPU-hours.", "These runs were for 5 cuts of its faces together."]}}